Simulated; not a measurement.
{"material": "amorphous P₀.₈Be₀.₂O₂.₂ on InAlAs₂", "family": "amorphous insulators on silicon, germanium and other cubic channels", "design": {"channel": "InAlAs2", "host": "P", "guest": "Be", "share": 0.2, "nitrogen": 0}, "what": "one cell of amorphous P₀.₈Be₀.₂O₂.₂", "formula": "Be7O77P28", "method": "Quenched from the melt with the learned potential PET-MAD, which also gave the vibrations, and relaxed with its cell in r²SCAN (our DFT code). The gap with vibrations is from one snapshot, so its difference from the gap at rest is noisy. A gap is at Γ. It passes over one filled level for every 20 anions, and up to as many empty ones that are spread over fewer than ten atoms. The optical permittivity is from r²SCAN in VASP.", "check_against_measurements": {"summary": "This method failed its check, against internal photoemission from one group on 12 channels and photoemission from seven groups on silicon. Between channels, a change in the insulator's conduction edge over the channel's valence edge was 0.68 eV off (root mean square), where 0.5 was allowed and predicting no change gives 0.70. A change of insulator was 0.69 eV off for electrons, against 0.64, and 0.87 for holes, against 0.92. Without silica, both were about twice as far off as predicting no change. Against internal photoemission, the conduction edges of insulators other than silica lay 0.5 eV too low on silicon, on average, and 0.5 eV too high on germanium. Barriers for holes were 0.7 eV too high on average, and Al₂O₃'s and HfO₂'s on silicon 0.9 to 2.3 eV too high. Nine of the alloy channels weren't compared, SiGe among them. The channel's gap, which the barrier for electrons subtracts, is unchecked, as are the density, the permittivity and the bonds.", "properties": {}}, "caveats": ["By our own rule, a cell is partly crystallised if its cations' strongest Bragg peak is over half a perfect crystal's. Glassy ones have 0.15 to 0.4 of it, and some lie between.", "The hybrid's gaps of these glasses can miss those of real films by about 2 eV either way. Silica's is 9.9 eV against a measured 8.9 (Afanas'ev and Stesmans, 2000)."], "quench_ps": 14.4, "partly_crystallised": false, "density_g_cm3": 1.94, "optical_permittivity_zz": 2.022, "gap_ev": {"r2scan": 5.357, "hse06": 6.504, "dielectric_dependent_pbe0": 9.983, "dielectric_dependent_pbe0_with_vibrations": 9.387}, "cations": {"Be": {"anions_around": 3.857, "median_bond_angstrom": 1.616}, "P": {"anions_around": 4.0, "median_bond_angstrom": 1.568}}, "largest_force_left_ev_angstrom": 0.041, "structure_from_learned_potential": {"lattice_angstrom": [[12.504, 0.0, 0.0], [0.0, 12.504, 0.0], [0.0, 0.0, 12.504]], "sites_fractional": [["O", 0.4244, 0.8882, 0.2879], ["O", 0.966, 0.5369, 0.6595], ["O", 0.0064, 0.1424, 0.3504], ["P", 0.0087, 0.1959, 0.2353], ["P", 0.0493, 0.5357, 0.9713], ["O", 0.7875, 0.4738, 0.7646], ["O", 0.8845, 0.1754, 0.1992], ["P", 0.4201, 0.9777, 0.0034], ["P", 0.1992, 0.6772, 0.3421], ["O", 0.7192, 0.1352, 0.3817], ["Be", 0.176, 0.725, 0.556], ["O", 0.3893, 0.0014, 0.125], ["O", 0.8087, 0.1154, 0.0227], ["P", 0.103, 0.1345, 0.4352], ["P", 0.5549, 0.8255, 0.7392], ["P", 0.251, 0.9088, 0.6634], ["O", 0.6661, 0.588, 0.6601], ["O", 0.5185, 0.724, 0.6478], ["P", 0.638, 0.6862, 0.3847], ["O", 0.5094, 0.1083, 0.5973], ["O", 0.6335, 0.6284, 0.285], ["O", 0.5849, 0.6299, 0.4828], ["P", 0.4569, 0.2082, 0.662], ["P", 0.8963, 0.1256, 0.9278], ["O", 0.0412, 0.13, 0.5508], ["O", 0.9759, 0.7543, 0.1839], ["O", 0.2981, 0.669, 0.2775], ["Be", 0.8981, 0.4588, 0.7251], ["O", 0.8834, 0.6936, 0.5628], ["O", 0.0347, 0.4086, 0.9427], ["O", 0.2382, 0.3621, 0.8892], ["O", 0.5985, 0.8421, 0.188], ["O", 0.4717, 0.1896, 0.7781], ["O", 0.1614, 0.5632, 0.9188], ["O", 0.2657, 0.6373, 0.0756], ["P", 0.2064, 0.241, 0.9205], ["P", 0.5448, 0.8801, 0.2929], ["O", 0.3406, 0.1678, 0.6164], ["O", 0.0362, 0.5528, 0.0842], ["O", 0.2122, 0.6554, 0.4596], ["O", 0.9143, 0.9878, 0.1334], ["P", 0.0341, 0.0154, 0.0869], ["O", 0.0005, 0.0737, 0.9776], ["O", 0.4539, 0.8248, 0.8058], ["O", 0.0768, 0.6977, 0.6223], ["O", 0.4834, 0.3157, 0.6195], ["O", 0.3364, 0.9115, 0.9512], ["P", 0.5474, 0.7932, 0.0753], ["O", 0.6552, 0.5859, 0.8655], ["O", 0.7843, 0.9344, 0.3536], ["O", 0.9559, 0.3547, 0.7631], ["O", 0.6328, 0.7385, 0.0163], ["O", 0.1293, 0.7869, 0.3279], ["O", 0.3078, 0.6957, 0.8849], ["O", 0.2844, 0.1678, 0.867], ["Be", 0.4846, 0.4242, 0.6905], ["P", 0.3945, 0.0625, 0.5632], ["O", 0.0401, 0.3056, 0.2239], ["Be", 0.3258, 0.7173, 0.1536], ["O", 0.576, 0.9155, 0.6673], ["O", 0.2526, 0.0065, 0.2729], ["P", 0.0024, 0.3182, 0.8653], ["O", 0.4778, 0.5291, 0.6132], ["O", 0.59, 0.99, 0.3239], ["O", 0.8556, 0.5443, 0.4217], ["O", 0.2809, 0.8348, 0.1619], ["O", 0.8152, 0.7164, 0.917], ["O", 0.9478, 0.7259, 0.3836], ["O", 0.9186, 0.7123, 0.7484], ["O", 0.6483, 0.7812, 0.8016], ["P", 0.6739, 0.5148, 0.7716], ["P", 0.3599, 0.4002, 0.8849], ["P", 0.83, 0.08, 0.1411], ["P", 0.5567, 0.6174, 0.6067], ["O", 0.9656, 0.5831, 0.8903], ["O", 0.068, 0.1074, 0.1662], ["Be", 0.6869, 0.7077, 0.8974], ["P", 0.0648, 0.0028, 0.564], ["O", 0.9198, 0.2512, 0.9354], ["P", 0.0258, 0.722, 0.2825], ["O", 0.1881, 0.2099, 0.418], ["P", 0.275, 0.6103, 0.9602], ["O", 0.3844, 0.428, 0.7717], ["O", 0.3524, 0.5081, 0.9528], ["O", 0.2374, 0.8297, 0.5729], ["Be", 0.4135, 0.1848, 0.8905], ["O", 0.9795, 0.9269, 0.5812], ["O", 0.7523, 0.7232, 0.4257], ["P", 0.3199, 0.9362, 0.2108], ["O", 0.1604, 0.9992, 0.648], ["O", 0.377, 0.031, 0.4536], ["O", 0.4229, 0.3139, 0.9395], ["O", 0.358, 0.9732, 0.6483], ["O", 0.7273, 0.0491, 0.1917], ["O", 0.0969, 0.2419, 0.8433], ["O", 0.4554, 0.0824, 0.9588], ["P", 0.8601, 0.6576, 0.4438], ["O", 0.8625, 0.0863, 0.8253], ["O", 0.0958, 0.6131, 0.2951], ["O", 0.0123, 0.7814, 0.9165], ["P", 0.9273, 0.7116, 0.8793], ["P", 0.9677, 0.6569, 0.6499], ["Be", 0.3388, 0.8222, 0.8548], ["O", 0.4505, 0.733, 0.1091], ["O", 0.5937, 0.4274, 0.7575], ["O", 0.2462, 0.8642, 0.7722], ["O", 0.5256, 0.9047, 0.0174], ["O", 0.1218, 0.007, 0.4473], ["O", 0.1083, 0.9295, 0.0751], ["O", 0.5752, 0.7997, 0.3834], ["O", 0.1733, 0.2287, 0.0314], ["P", 0.7164, 0.028, 0.3381]]}, "structure_after_r2scan": {"lattice_angstrom": [[12.603, 0.856, 0.688], [0.856, 11.415, -0.154], [0.688, -0.154, 12.971]], "sites_fractional": [["O", 0.4159, 0.8976, 0.2834], ["O", 0.9141, 0.5507, 0.6974], ["O", 0.0354, 0.1089, 0.3374], ["P", 0.0217, 0.171, 0.2305], ["P", 0.0714, 0.581, 0.9495], ["O", 0.7874, 0.3855, 0.6988], ["O", 0.8914, 0.1726, 0.232], ["P", 0.4366, 0.9768, 0.0122], ["P", 0.1714, 0.6971, 0.337], ["O", 0.6406, 0.1578, 0.382], ["Be", 0.1304, 0.7463, 0.563], ["O", 0.3994, 0.0218, 0.1293], ["O", 0.8331, 0.1999, 0.0539], ["P", 0.111, 0.1301, 0.4241], ["P", 0.5604, 0.804, 0.7509], ["P", 0.2516, 0.8939, 0.6749], ["O", 0.6629, 0.5557, 0.6459], ["O", 0.4949, 0.6932, 0.7049], ["P", 0.6314, 0.6915, 0.4146], ["O", 0.5172, 0.0476, 0.5841], ["O", 0.6497, 0.6016, 0.3328], ["O", 0.558, 0.6695, 0.5152], ["P", 0.4769, 0.1611, 0.663], ["P", 0.9088, 0.1805, 0.9438], ["O", 0.0265, 0.108, 0.5314], ["O", 0.9315, 0.733, 0.2087], ["O", 0.2714, 0.6765, 0.2649], ["Be", 0.8954, 0.4229, 0.7058], ["O", 0.8579, 0.7209, 0.5859], ["O", 0.0518, 0.4704, 0.8742], ["O", 0.2592, 0.3682, 0.932], ["O", 0.5926, 0.7951, 0.1884], ["O", 0.5097, 0.1377, 0.7674], ["O", 0.1892, 0.5993, 0.9035], ["O", 0.2583, 0.6717, 0.0636], ["P", 0.2291, 0.2365, 0.9258], ["P", 0.5379, 0.877, 0.2812], ["O", 0.3526, 0.1393, 0.6467], ["O", 0.0515, 0.5563, 0.0574], ["O", 0.1856, 0.7027, 0.4492], ["O", 0.8976, 0.9977, 0.1116], ["P", 0.0214, 0.9935, 0.0605], ["O", 0.0041, 0.0836, 0.9698], ["O", 0.4603, 0.884, 0.7978], ["O", 0.0533, 0.6628, 0.6158], ["O", 0.4953, 0.2746, 0.6163], ["O", 0.3439, 0.9335, 0.9697], ["P", 0.5447, 0.7488, 0.0828], ["O", 0.6912, 0.526, 0.8396], ["O", 0.7703, 0.9576, 0.3258], ["O", 0.9856, 0.3376, 0.7498], ["O", 0.6296, 0.6659, 0.0228], ["O", 0.0837, 0.8089, 0.3083], ["O", 0.3369, 0.7246, 0.8832], ["O", 0.3242, 0.1608, 0.8698], ["Be", 0.4844, 0.396, 0.6839], ["P", 0.3971, 0.0364, 0.5606], ["O", 0.054, 0.2851, 0.2166], ["Be", 0.3107, 0.7313, 0.1537], ["O", 0.6235, 0.8407, 0.6591], ["O", 0.2543, 0.0684, 0.2751], ["P", 0.0361, 0.3432, 0.8472], ["O", 0.4801, 0.5067, 0.6069], ["O", 0.579, 0.9959, 0.2764], ["O", 0.8655, 0.5448, 0.4563], ["O", 0.2727, 0.8715, 0.1725], ["O", 0.8116, 0.6718, 0.9042], ["O", 0.9238, 0.7456, 0.4067], ["O", 0.9121, 0.7625, 0.7545], ["O", 0.6207, 0.748, 0.8355], ["P", 0.6822, 0.4599, 0.7411], ["P", 0.3758, 0.3961, 0.8861], ["P", 0.8301, 0.1186, 0.1497], ["P", 0.5462, 0.6019, 0.6205], ["O", 0.0069, 0.6854, 0.8992], ["O", 0.0657, 0.065, 0.1493], ["Be", 0.6875, 0.6537, 0.8966], ["P", 0.0951, 0.9864, 0.549], ["O", 0.9622, 0.2996, 0.9424], ["P", 0.9931, 0.7241, 0.2959], ["O", 0.1553, 0.2383, 0.4315], ["P", 0.2906, 0.6392, 0.9523], ["O", 0.3786, 0.4105, 0.7715], ["O", 0.3748, 0.5196, 0.9439], ["O", 0.2224, 0.7827, 0.6316], ["Be", 0.4518, 0.1663, 0.8826], ["O", 0.0469, 0.8767, 0.5534], ["O", 0.7313, 0.7381, 0.4557], ["P", 0.3208, 0.9707, 0.2156], ["O", 0.1627, 0.002, 0.6418], ["O", 0.3767, 0.0463, 0.4536], ["O", 0.4572, 0.3035, 0.9231], ["O", 0.3593, 0.9197, 0.6095], ["O", 0.7169, 0.1099, 0.1905], ["O", 0.1434, 0.2597, 0.836], ["O", 0.4915, 0.0711, 0.963], ["P", 0.847, 0.6717, 0.4735], ["O", 0.855, 0.1578, 0.8551], ["O", 0.0832, 0.6122, 0.3122], ["O", 0.877, 0.8761, 0.9249], ["P", 0.8893, 0.7565, 0.8811], ["P", 0.9402, 0.6682, 0.6641], ["Be", 0.3509, 0.8624, 0.8598], ["O", 0.4413, 0.7093, 0.1213], ["O", 0.5878, 0.3945, 0.7453], ["O", 0.2546, 0.9103, 0.7874], ["O", 0.5296, 0.8698, 0.0254], ["O", 0.1711, 0.9985, 0.4442], ["O", 0.0827, 0.8805, 0.0316], ["O", 0.5653, 0.8164, 0.3832], ["O", 0.171, 0.2043, 0.0209], ["P", 0.6826, 0.0537, 0.3174]]}, "run_times": ["r²SCAN and HSE06 on the channel's crystal in our DFT code (8 atoms): 322 s on 16 vCPUs (Intel Xeon).", "melt, quench and vibrations of the glass with PET-MAD, 6 runs (112 atoms): 1,100 to 1,653 s each on 4 vCPUs (Intel Xeon).", "r²SCAN relaxation of the glass in our DFT code, 6 runs (112 atoms): 494 to 1,144 s each on 16 vCPUs (AMD EPYC, Intel Xeon).", "levels of the glass in our DFT code, once with HSE06 and twice with dielectric-dependent PBE0, 6 runs (112 atoms): 180 to 362 s each on 16 vCPUs (AMD EPYC, Intel Xeon).", "melt and quench of the insulator on the channel with PET-MAD, 10 runs (260 atoms): 673 to 1,582 s each on 16 vCPUs (AMD EPYC, Intel Xeon).", "r²SCAN relaxation of the stack in our DFT code, 10 runs (260 atoms): 353 to 627 s each on 16 vCPUs (AMD EPYC, Intel Xeon)."]}